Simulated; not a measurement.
{"formula": "C14H18", "space_group": "P2_1/c", "property": "band gap", "method": {"name": "HSE06, without phonons or spin–orbit coupling, but for the values that name the coupling", "program": "dft", "known_error": "In our tests on crystals of molecules or rare-gas atoms, HSE06's gap was 2 to 4.6 eV narrower than our G₀W₀'s and 3.8 narrower than one measured band gap, though 0.3 above one edge of absorption."}, "notes": ["HSE06's band edges were sought on its k-mesh, at points where the ground state's bands lie at or near their edges, and where its own levels pointed to a narrower gap. So a place that symmetry doesn't fix is usually taken from those bands, and is only rough.", "Coordinates of k are in the reciprocal axes of the conventional cell."], "structure": {"cell": {"a": 9.001, "b": 5.25, "c": 11.755, "beta": 112.45}, "sites": [["C", "4e", 0.0536, 0.1067, 0.4935], ["C", "4e", 0.1366, 0.2463, 0.7233], ["C", "4e", 0.1458, 0.235, 0.6116], ["C", "4e", 0.2713, 0.0597, 0.274], ["C", "4e", 0.2829, 0.0828, 0.1466], ["C", "4e", 0.3147, 0.6177, 0.5678], ["C", "4e", 0.4316, 0.0978, 0.1179], ["H", "4e", 0.0207, 0.7494, 0.0719], ["H", "4e", 0.0602, 0.1534, 0.7632], ["H", "4e", 0.1359, 0.0332, 0.4527], ["H", "4e", 0.2347, 0.6294, 0.7931], ["H", "4e", 0.2395, 0.6146, 0.4704], ["H", "4e", 0.3495, 0.6942, 0.107], ["H", "4e", 0.3781, 0.1203, 0.3522], ["H", "4e", 0.4373, 0.2579, 0.5537], ["H", "4e", 0.4543, 0.5543, 0.3086]], "relaxed_in": "r²SCAN+rVV10", "starting_structure": "a measured one from the Crystallography Open Database"}, "values": {"band_gap_eV": 5.38, "gap_type": "indirect", "valence_top_at": "near k = (0.47, 0.32, 0.04)", "conduction_bottom_at": "Γ", "least_direct_gap_eV": 5.56, "least_direct_gap_at": "Γ", "band_gap_with_spin_orbit_eV": 5.38}, "ground_state": {"method": "r²SCAN+rVV10", "program": "dft", "energy_above_hull_meV_per_atom": 247, "band_gap_eV": 4.46, "magnetic_order": "none"}, "notes_on_the_results": {"notes": ["Spin–orbit coupling doesn't change the gap in r²SCAN on this structure, and so is taken not to change HSE06's.", "The remaining notes are on the crystal's structure and ground state.", "Its volume ends 7% smaller than in the measured structure from which it began. The calculation leaves out thermal and zero-point expansion."]}, "run_times": {"this_property": ["HSE06 single point with band energies (64 atoms, 12 k-points, bands at 7 k-points): 28 s on 16 vCPUs (AMD EPYC).", "r²SCAN single point, 2 runs (64 atoms): 6 s (24 k-points) and 11 s (96 k-points) on 16 vCPUs (AMD EPYC).", "r²SCAN single point with band energies, 3 runs (64 atoms, 24 k-points): from 8 s (bands at 20 k-points) to 15 s (bands at 56 k-points) on 16 vCPUs (AMD EPYC), summing to 31 s.", "r²SCAN+SOC single point with band energies (64 atoms, 24 k-points, with a search for the band edges over many further k-points): 26 s on 16 vCPUs (AMD EPYC).", "Together these used 27 vCPU-minutes.", "Of these, the runs added for a study of the band edges with spin–orbit coupling (methods run: r²SCAN, r²SCAN+SOC) used 20 vCPU-minutes.", "A calculation may also rest on runs that weren't added for it."]}}